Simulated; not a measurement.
{"title": "Later ligand exchange, on amorphous SiO₂ with 4.1 OH per nm²: first Zr(MeCp)₂Me(OMe) binds at O–H and loses Me as CH₄; and in this step the grafted group loses OMe as MeOH to another O–H", "sort": "later ligand exchange", "process": "Steps of this sort occur in a precursor's half-cycle of atomic layer deposition. These molecules and this surface are one of many combinations that were calculated for comparison, and need not be a working process.", "equation": "O–H* + O–Zr(MeCp)₂(OMe)* → (O)₂Zr(MeCp)₂* + MeOH", "notation": "A star marks what is bound to the surface. The atoms before a grafted atom count the surface's hydrogens that its ligands have taken, and it may be bonded to more. MeCp is methylcyclopentadienyl, Me is methyl and OMe is methoxo.", "surface": "amorphous SiO₂ with 4.1 OH per nm², carrying the product of O–H* + Zr(MeCp)₂Me(OMe) → O–Zr(MeCp)₂(OMe)* + CH₄. Its Zr atom is bonded to one O of the face's own", "molecules": ["Zr(MeCp)₂Me(OMe), methoxo(methyl)bis(methylcyclopentadienyl)zirconium", "MeOH, methanol"], "series": [{"series": "on several surfaces: first Zr(MeCp)₂Me(OMe) binds at X–H and loses Me as CH₄; and in this step the grafted group loses OMe as MeOH to another X–H", "what_changes": "the surface", "here": "amorphous SiO₂ with 4.1 OH per nm²"}, {"series": "on amorphous SiO₂ with 4.1 OH per nm²: first M(MeCp)₂Me(OMe) binds at O–H and loses Me as CH₄; and in this step the grafted group loses OMe as MeOH to another O–H", "what_changes": "the central atom M", "here": "Zr"}], "method": {"slab": "The slab was cut from a glass that the learned potential PET-MAD-S 1.6 quenched from the melt, and that r²SCAN+rVV10 relaxed to zero stress. Its lower part is held, and the cut bonds there are capped with H or OH. That potential chose which silanols to condense, and annealed the top, and r²SCAN+rVV10 then chose among several forms. This is one patch of 1.5 nm² of one glass, whose sites differ from each other and from other patches'. It has strained small rings, and hollows about 5 Å deep. The first exchange was kept to silanols with another Si's within 3.2 Å, so that a second is in reach. For this record DFT relaxed all but the 34 held atoms of the slab's 132 (ZrSi₂₉C₁₃H₂₈O₆₁), in a periodic cell of 12.05 by 12.04 Å at 91° (1.45 nm²) that is 27.5 Å high. Any DFT that went into making the slab beforehand, as for its lattice constants, was done in our DFT code, another plane-wave PAW code.", "dft": "Plane-wave PAW DFT in VASP 6.6.1, with a cutoff of 500 eV, the Γ point alone, Gaussian smearing of 0.01 eV and a dipole correction. Each gas is one molecule in a box, at the same cutoff. The PAW datasets are VASP's C_GW_new, H_GW, O_GW_new, Si and Zr_sv_GW, whose projectors are applied in real space on slabs. Structures were converged on r²SCAN+rVV10's own forces, to 0.03 eV/Å unless a doubt says otherwise, by our optimiser, in which a learned potential only chooses the next point. Each energy is then a single point from a fresh start, with its total moment held at a whole number. Where a closed shell on a slab had orbitals that polarise easily, or a narrow gap, a start with opposed moments was tried too, and a triplet if that won, if the gap was narrow or, in r²SCAN+rVV10, if one atom had filled and empty levels close together. A molecule with a small gap was tried at other total moments. Other methods began from r²SCAN+rVV10's moments, and on a slab kept an open shell's total. The lowest state is given, and that search can miss a lower one. The values in HSE06-D3(BJ), rev-vdW-DF2 and RPBE are such single points on r²SCAN+rVV10's structures, and not those methods' own minima or saddles. RPBE has no dispersion term, so can put a state that dispersion binds, as it does a large adsorbed molecule, far too high. Short launches in RPBE start each run, seed its spins, and print the charges of r²SCAN+rVV10's orbitals, which they then hold still. Their energies and forces, of which VASP can warn, aren't used.", "search": "Paths were searched with the potential PET-MAD (PET-MAD-S 1.6, learned from r²SCAN without spin), with D3(BJ) added. From 5 choices of reacting atoms it relaxed 224 poses with the bonds half made, tried to climb from 32 of them to saddles, and drove the bonds from 20 other starts, and found 36 paths, repeats included. The choices were of these sorts: at an OH bonded to one Si, with that group's own hydrogen; at an OH bonded to one Si, with the proton of a neighbour, an OH bonded to one Si. A second learned potential made 169 further searches for saddles. The path that is given began as the second potential's proposal. 6 of the lowest paths were then tried in DFT. The record gives one that runs downhill from the gas if there is one, and otherwise the lowest, preferring those without side reactions. Each saddle has a negative curvature in DFT, and was followed down on both sides. A lower path, or another reaction altogether, may exist.", "clusters": "A value “on a cluster” is the slab's in HSE06-D3(BJ), plus the named method's less HSE06-D3(BJ)'s on C11H18O3SiZr, which is cut from each structure around the reacting atoms, with H on its 6 cut bonds. A gas is its own cluster. Those runs are PySCF's, all-electron and scalar-relativistic (X2C), with density fitting and no counterpoise correction. The functionals are in x2c-TZVPPall with added diffuse functions, and the VV10 and rVV10 terms are evaluated on densities that were converged without them. Whatever the cluster leaves out, such as most of a molecule's binding by dispersion, stays the hybrid's. As a test of the cut, the change from r²SCAN+rVV10 to HSE06-D3(BJ) in the barrier differs by 0.00 eV between cluster and slab, or 0% of that value. In six other cases, ωB97M-V's values on a cluster lay a mean 0.07 eV (6%) from its values on the whole slab in our DFT code, mostly binding more, and 0.19 eV (25%) for one adsorption.", "zero_point_terms": "They are harmonic, from the vibrations of 9 atoms at and around the reacting bonds, with all the others held. Each is for r²SCAN+rVV10's own states, and needn't suit a method whose value is between others. DFT's are from central differences of 0.03 Å, which soften the turning of an X–H, so that a free H₂'s or HF's reads up to about 200i cm⁻¹. "}, "known_errors": ["This sort of step missed our check against measurements. Against 4 measured apparent activation energies, of silanes with silica's OH and of water with Al–CH₃, with zero-point terms added, r²SCAN+rVV10 was off by 0.27 eV on average (31% of their mean size), and too low in 2. On the same structures the error was 0.26 eV (30%) in HSE06-D3(BJ), 0.28 eV (33%) in rev-vdW-DF2, 0.48 eV (56%) in RPBE. Of 5 differences over 0.3 eV between those cases, r²SCAN+rVV10 had the right sign in 3, and was off by 0.45 eV (55%) on average. One reference was measured in supercritical CO₂, and one is our slope through two measured rates. No barrier of a metal precursor, or on a nitride, was checked. As a rough test of energies, one molecule's ligand exchanges in r²SCAN+rVV10 released this share of a whole cycle's measured heat, which includes the film's condensation: 72% for Al₂O₃. These checks, and any counts of repeated searches, are from calculations in our DFT code, another code. On our DFT code's structures for 81 cases, VASP's barriers and energies differed from that code's by a mean 0.016 eV in r²SCAN+rVV10 (1.4% of their mean size), by 0.009 eV or less in HSE06-D3(BJ) and RPBE (under 1%), and by 0.031 eV in rev-vdW-DF2 (3%). In the 38 quickest of 64 cases that were repeated whole, r²SCAN+rVV10's values differed by a median 0.013 eV (1%). But three of those searches ended with another path or site, and had values up to fourfold, or 1.5 eV, apart.", "In 97 random steps of this kind, searched with one potential, a second search with twice the tries found a path more than 0.1 eV lower, or one with no barrier, in 16, where barriers averaged 0.9 eV. Three slower ones hadn't ended, and neither search can find a mechanism that wasn't among its routes.", "In our DFT code, a finer k-mesh moved barriers and reaction energies by under 0.01 eV on average (under 1%), and by 0.17 eV at most.", "Energies are electronic ones, extrapolated to no smearing, with no zero-point, thermal or entropy terms and no spin–orbit coupling. They hold for this slab and coverage, and the slab's size wasn't varied for this case."], "doubts": ["Some of these results are doubtful; see the notes after them."], "reacting_bonds": {"site_and_mechanism": "at an OH bonded to one Si, with that group's own hydrogen", "bonds_to_form": ["H93–O129", "Zr101–O92"], "bonds_to_break": ["O92–H93"], "bonds_free_to_break_or_stay": ["Zr101–O129"]}, "outcome": "One saddle was found on the path.", "values": [{"quantity": "barrier", "definition": "The energy of the saddle less that of the surface before the step.", "eV": {"r²SCAN+rVV10": 1.03, "HSE06-D3(BJ)": 1.1, "rev-vdW-DF2": 0.97, "RPBE": 1.43, "ωB97M-V on a cluster": 1.06}, "agreement": "The slab's 3 methods with dispersion span 0.13 eV, or 13% of r²SCAN+rVV10's value.", "zero_point_term_to_add_eV": {"r²SCAN+rVV10": -0.06}}, {"quantity": "reverse barrier", "definition": "The energy of the saddle less that of the path's end.", "eV": {"r²SCAN+rVV10": 0.65, "HSE06-D3(BJ)": 0.73, "rev-vdW-DF2": 0.59, "RPBE": 0.64, "ωB97M-V on a cluster": 0.72}, "agreement": "The slab's 3 methods with dispersion span 0.14 eV, or 22% of r²SCAN+rVV10's value.", "zero_point_term_to_add_eV": {"r²SCAN+rVV10": -0.06}}, {"quantity": "reaction energy", "definition": "The energy of the products apart less that of the surface before the step. It's negative where the step releases energy. The surface after was relaxed from this path's end, and may not be in its lowest form.", "eV": {"r²SCAN+rVV10": 0.79, "HSE06-D3(BJ)": 0.73, "rev-vdW-DF2": 0.72, "RPBE": 0.56, "ωB97M-V on a cluster": 0.69}, "agreement": "The slab's 3 methods with dispersion agree on the sign, and span 0.07 eV, or 9% of r²SCAN+rVV10's value. RPBE, without dispersion, has the same sign as r²SCAN+rVV10.", "zero_point_term_to_add_eV": {"r²SCAN+rVV10": -0.05}}, {"quantity": "reaction energy before anything leaves", "definition": "The energy of the path's end less that of the surface before the step.", "eV": {"r²SCAN+rVV10": 0.38, "HSE06-D3(BJ)": 0.37, "rev-vdW-DF2": 0.38, "RPBE": 0.79, "ωB97M-V on a cluster": 0.34}, "agreement": "The slab's 3 methods with dispersion agree on the sign, and span 0.01 eV, or 3% of r²SCAN+rVV10's value. RPBE, without dispersion, has the same sign as r²SCAN+rVV10.", "zero_point_term_to_add_eV": {"r²SCAN+rVV10": 0.0}}, {"quantity": "desorption energy of what leaves", "definition": "The energy of the products apart less that of the path's end. It includes the surface's relaxation afterwards, and no barrier to it was searched for.", "eV": {"r²SCAN+rVV10": 0.41, "HSE06-D3(BJ)": 0.36, "rev-vdW-DF2": 0.34, "RPBE": -0.22, "ωB97M-V on a cluster": 0.35}, "agreement": "The slab's 3 methods with dispersion agree on the sign, and span 0.07 eV, or 17% of r²SCAN+rVV10's value. RPBE, without dispersion, has the opposite sign to r²SCAN+rVV10.", "zero_point_term_to_add_eV": {"r²SCAN+rVV10": -0.05}}], "notes": ["A separate search over sites and conformers found no product of this equation alone that lies more than 0.05 eV below this path's.", "No rate is given, since the barrier or the vibrations that were calculated don't support one.", "HSE06-D3(BJ)'s exact exchange is on VASP's coarser grid (PRECFOCK = Fast). "], "states": {"about": "All of these are r²SCAN+rVV10's, unless a key names another method. An atom's number is its place in the cell, and a bonded neighbour is any atom within about 1.3 times the sum of the covalent radii, which at a saddle can be a mere contact. Energies count from the surface before the step, with any arriving gas far away. An imaginary wavenumber is from DFT's curvature along a direction that the optimiser's model gave, so its size is roughly a lower limit. Stiff vibrations are the harmonic ones above 1300 cm⁻¹, of the atoms around the reacting bonds alone. A slab's gap and edges are those of the whole thin slab at its k-points, surface states and underside included, so they aren't the material's own. Where a molecule has no bound empty level, its LUMO is a state of its box. The dipole is the whole cell's, and is positive where its positive end is on top. Bader's charges are from VASP's smooth valence density, in basins that critic2 found, and in tests lay up to 0.23 e from those of our DFT code (about 6% of Si's, and 10% of H's). Bader's charges are left out where their basins were doubtful, and on a slab with covalent bonds between like atoms, where their signs can mislead. Hirshfeld's are on another scale, and are usually several times smaller. ", "in_order": [{"state": "the surface before the step", "is": "a minimum", "energy_eV": 0.0, "lengths_Å": {"H93–O129": 1.82, "Zr101–O92": 4.22, "O92–H93": 0.98, "Zr101–O129": 2.0}, "stiff_vibrations_per_cm": [1463, 1478, 1485, 2981, 3048, 3072, 3399], "bonded_neighbours_Å": {"O92": "H93 0.98, Si71 1.61", "H93": "O92 0.98", "Zr101": "O129 2.00, O100 2.06, 10 C at 2.50 to 2.63", "O129": "C128 1.41, Zr101 2.00"}, "hirshfeld_charges_e": {"O92": -0.3, "H93": 0.12, "O129": -0.29}, "gap_eV": {"r²SCAN+rVV10": 3.72, "HSE06-D3(BJ)": 4.54}, "band_edges_from_the_vacuum_eV": {"r²SCAN+rVV10": {"highest_filled": -5.48, "lowest_empty": -1.75}, "HSE06-D3(BJ)": {"highest_filled": -5.9, "lowest_empty": -1.36}}, "dipole_e_Å": 0.17}, {"state": "the path's start", "is": "a minimum", "energy_eV": 0.02, "lengths_Å": {"H93–O129": 1.65, "Zr101–O92": 4.01, "O92–H93": 0.99, "Zr101–O129": 2.0}}, {"state": "the saddle", "is": "a saddle", "energy_eV": 1.03, "lengths_Å": {"H93–O129": 1.07, "Zr101–O92": 2.57, "O92–H93": 1.33, "Zr101–O129": 2.26}, "angles_deg": {"O92–H93–O129": 145, "Zr101–O129–H93": 89, "H93–O92–Zr101": 71, "O129–Zr101–O92": 56}, "stiff_vibrations_per_cm": [1473, 1481, 1497, 2174, 2999, 3069, 3082], "bonded_neighbours_Å": {"O92": "Si71 1.59, Zr101 2.57", "H93": "O129 1.07", "Zr101": "O100 2.11, O129 2.26, O92 2.57, 10 C at 2.48 to 2.60", "O129": "H93 1.07, C128 1.41, Zr101 2.26"}, "hirshfeld_charges_e": {"O92": -0.37, "H93": 0.09, "O129": -0.21}, "gap_eV": {"r²SCAN+rVV10": 3.95, "HSE06-D3(BJ)": 4.73}, "dipole_e_Å": 0.32}, {"state": "the path's end", "is": "a minimum", "energy_eV": 0.38, "lengths_Å": {"H93–O129": 0.97, "Zr101–O92": 2.09, "O92–H93": 2.01, "Zr101–O129": 4.12}, "stiff_vibrations_per_cm": [1399, 1454, 1477, 1497, 2974, 3034, 3097, 3621], "bonded_neighbours_Å": {"O92": "Si71 1.61, Zr101 2.09", "H93": "O129 0.97", "Zr101": "O100 2.09, O92 2.09, 10 C at 2.48 to 2.64", "O129": "H93 0.97, C128 1.42"}, "hirshfeld_charges_e": {"O92": -0.39, "H93": 0.11, "O129": -0.21}, "gap_eV": {"r²SCAN+rVV10": 3.78, "HSE06-D3(BJ)": 4.62}, "dipole_e_Å": -0.09}, {"state": "the surface after the step", "is": "a minimum", "lengths_Å": {"Zr101–O92": 2.05}, "bonded_neighbours_Å": {"O92": "Si71 1.60, Zr101 2.05", "Zr101": "O92 2.05, O100 2.09, 10 C at 2.50 to 2.60"}, "hirshfeld_charges_e": {"O92": -0.4}, "gap_eV": {"r²SCAN+rVV10": 3.97, "HSE06-D3(BJ)": 4.8}, "band_edges_from_the_vacuum_eV": {"r²SCAN+rVV10": {"highest_filled": -5.86, "lowest_empty": -1.89}, "HSE06-D3(BJ)": {"highest_filled": -6.28, "lowest_empty": -1.48}}, "dipole_e_Å": 0.12}, {"state": "the leaving gas", "is": "a molecule of CH₄O", "lengths_Å": {"H93–O129": 0.96}, "stiff_vibrations_per_cm": [1365, 1466, 1489, 1499, 2982, 3037, 3110, 3799], "bonded_neighbours_Å": {"H93": "O129 0.96", "O129": "H93 0.96, C128 1.42"}, "bader_charges_e": {"H93": 0.6, "O129": -1.16}, "hirshfeld_charges_e": {"H93": 0.16, "O129": -0.24}, "homo_lumo_gap_eV": {"r²SCAN+rVV10": 6.38, "HSE06-D3(BJ)": 7.05}}]}, "structures": {"about": "Positions in Å of the reacting groups and the atoms that hold them, with the vacuum along +z. The slab is periodic in its plane, so two bonded atoms may be printed a cell apart. The minima and saddles are r²SCAN+rVV10's.", "the path's start": "Si71 10.26 0.74 14.49; O92 11.15 0.82 15.81; H93 11.82 1.53 15.98; Zr101 12.78 4.19 17.24; C128 14.10 1.36 16.30; O129 13.15 2.40 16.44; H130 15.04 1.60 16.81; H131 14.32 1.19 15.24; H132 13.70 0.43 16.72", "the saddle": "Si71 10.34 1.02 14.58; O92 11.25 1.57 15.77; H93 12.21 1.07 16.54; Zr101 12.39 3.49 17.05; C128 13.87 0.30 17.66; O129 12.98 1.32 17.24; H130 14.83 0.37 17.13; H131 13.43 -0.68 17.45; H132 14.05 0.38 18.73", "the path's end": "Si71 10.31 0.99 14.59; O92 11.18 1.48 15.85; H93 11.27 -0.07 17.13; Zr101 12.01 3.17 16.78; C128 11.48 -2.02 17.24; O129 11.27 -0.75 17.83; H130 12.50 -2.11 16.83; H131 10.76 -2.23 16.44; H132 11.36 -2.77 18.02"}, "notes_on_the_results": {"doubts": ["The step draws O100 and O92, which are to hold Zr101, from 4.4 to 3.3 Å apart. Its energies include any strain of that, and may be far lower at a closer pair."]}, "run_times": ["search for the lowest product with the learned potential PET-MAD and D3(BJ), 2 runs (132 to 137 atoms): 719 to 830 s each on 16 vCPUs (AMD EPYC).", "first guesses at the step's saddles with the learned potential PET-MAD and D3(BJ), 2 runs (132 to 137 atoms): 581 to 985 s each on 16 vCPUs (AMD EPYC).", "relaxations with a learned potential, and not DFT, 2 runs (126 to 132 atoms): 11 to 101 s each on one shared H100.", "checks of the proposed structures with the learned potential PET-MAD and D3(BJ), 3 runs (132 to 137 atoms): 82 to 362 s each on 8 vCPUs (AMD EPYC).", "search for the step's paths with the learned potential PET-MAD and D3(BJ) (132 atoms): 9,657 s on 16 vCPUs (AMD EPYC).", "searches for saddles and their ends with a learned potential, and not DFT, 3 runs (132 atoms): 46 to 400 s each on one shared H100.", "single points of a molecule or a capped cluster in HSE06-D3(BJ), ωB97M-V, r²SCAN+rVV10, in a triple-zeta basis, in PySCF, 4 runs (28 to 34 atoms): 319 to 541 s each on 16 vCPUs (AMD EPYC).", "single points of a molecule or a capped cluster in HSE06-D3(BJ), ωB97M-V, r²SCAN+rVV10, in a triple-zeta basis, in PySCF (6 atoms): 27 s on 8 vCPUs (AMD EPYC)."]}